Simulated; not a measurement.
{"formula": "Mo3Fe8Ru", "space_group": "P3m1", "property": "relaxed structure and formation energy", "method": {"name": "r²SCAN", "program": "dft", "known_error": "On magnetic metals in our tests, it missed measured formation enthalpies by 0.08 eV per atom and volumes by 2% on average. Its competing phases and elements may have used any of our builds. Put on one zero, their energies agreed within 0.13 meV per atom in nine of ten, but about one magnetic run in fifty ended in another state."}, "notes": ["A learned potential took the relaxation's first steps, and DFT finished it. No distortion of lower symmetry was looked for, except any that an order of spins or orbitals brings, so the crystal may be unstable against one.", "The hull is built from a list of measured and predicted phases of these elements, in the same method. Most of those were relaxed by a learned potential and then loosely by DFT, which in a few left the potential's cell as it was.", "In our tests the cohesive energies of 22 transition metals missed by 0.4 eV per atom on average, and a compound carries its elements' errors in proportion.", "The states at the Fermi level are averaged over about 0.1 eV.", "A label such as Mo1 counts that element's sites, in the structure's order.", "The formation energy is relative to bcc Mo, ferromagnetic bcc Fe and hcp Ru.", "Our list of phases has no other structure of this formula, so none was compared.", "r²SCAN puts the magnetic metals Cr, Fe and Co too low in energy beside many of their compounds, so one that has been made can seem unstable, most of all where that element is among its competing phases. In our tests, the formation energies of CoSb, Co₂P, Zr₂Co, HfCo₂, FeGe, FeSi and Cr₃Si lay about 0.1 to 0.2 eV per atom above measured ones, but those of Pt's alloys with Cr or Fe (CrPt₃, FePt, FePt₃ and Fe₃Pt) lay about as far below.", "The calculation leaves out spin–orbit coupling, which is strong on Ru, and can change or remove the moments, and with them the order and any gap.", "r²SCAN can give a metal moments that are too large, or that the real one lacks, and can choose the wrong order."], "values": {"formation_energy_eV_per_atom": 0.149, "energy_above_hull_meV_per_atom": 155, "cohesive_energy_eV_per_atom": 4.89, "band_gap_eV": 0.0, "states_at_fermi_level_per_eV_per_atom": 0.98, "unenhanced_sommerfeld_coefficient_mJ_per_K2_per_mol_of_atoms": 2.3, "density_g_per_cm3": 8.97, "volume_Å3_per_atom": 12.9, "magnetic_order": "ferromagnetic", "kind_of_order_is_decided_in_this_method": true, "net_moment_μB_per_formula_unit": 21.7, "dimensions_of_bonding": 3, "is_polar": true, "nearest_neighbours_Å": {"Fe–Fe": 2.35, "Fe–Ru": 2.75, "Mo–Fe": 2.78}, "neighbours": {"Mo1": "12 Fe (3 at 2.78, 6 at 2.79 and 3 at 2.81 Å), 1 Mo at 2.90 Å and 3 Ru at 2.93 Å", "Mo2": "12 Fe (3 at 2.80 and 9 at 2.81 Å) and 4 Mo (1 at 2.90 and 3 at 2.94 Å)", "Mo3": "12 Fe (3 at 2.79 and 9 at 2.81 Å), 3 Mo at 2.94 Å and 1 Ru at 2.94 Å", "Fe1": "6 Fe (3 at 2.41 and 3 at 2.42 Å) and 6 Mo at 2.81 Å [icosahedron]", "Fe2": "6 Fe at 2.39 Å, 3 Ru at 2.81 Å and 3 Mo at 2.81 Å [icosahedron]", "Fe3": "6 Fe at 2.35 to 2.44 Å, 1 Ru at 2.75 Å and 5 Mo (3 at 2.79 and 2 at 2.81 Å) [icosahedron]", "Fe4": "6 Fe at 2.36 to 2.44 Å, 4 Mo (1 at 2.78, 1 at 2.80 and 2 at 2.81 Å) and 2 Ru at 2.81 Å [icosahedron]", "Ru": "12 Fe (3 at 2.75 and 9 at 2.81 Å) and 4 Mo (3 at 2.93 and 1 at 2.94 Å)"}, "lowest_mixture_of_other_formulas": [{"formula": "Fe", "share_of_atoms": 0.667}, {"formula": "Mo", "share_of_atoms": 0.222}, {"formula": "MoRu3", "space_group": "P6_3/mmc", "share_of_atoms": 0.111, "formation_energy_eV_per_atom": -0.05, "structure_is_from": "the Materials Project"}], "energy_above_that_mixture_meV_per_atom": 155}, "structure": {"cell": {"a": 4.796, "c": 7.771}, "sites": [["Mo", "1a", 0, 0, 0], ["Mo", "1a", 0, 0, 0.3731], ["Mo", "1b", "1/3", "2/3", 0.4987], ["Fe", "1c", "2/3", "1/3", 0.4358], ["Fe", "1c", "2/3", "1/3", 0.9362], ["Fe", "3d", 0.4968, 0.5032, 0.1846], ["Fe", "3d", 0.8363, 0.1637, 0.6883], ["Ru", "1b", "1/3", "2/3", 0.8774]], "relaxed_in": "r²SCAN", "before_relaxation": {"source": "a calculated one from the Alexandria database", "space_group": "P3m1", "cell": {"a": 4.666, "c": 7.702}, "sites": [["Mo", "1a", 0, 0, 0], ["Mo", "1a", 0, 0, 0.3714], ["Mo", "1b", "1/3", "2/3", 0.5118], ["Fe", "1c", "2/3", "1/3", 0.437], ["Fe", "1c", "2/3", "1/3", 0.9386], ["Fe", "3d", 0.4968, 0.5032, 0.1885], ["Fe", "3d", 0.836, 0.164, 0.6894], ["Ru", "1b", "1/3", "2/3", 0.8757]]}}, "run_times": {"relaxation_and_ground_state": ["The learned potential PET-OMat, first guess at the structure, which DFT may not use (12 atoms): 12 s on 4 vCPUs (AMD EPYC).", "r²SCAN single point, 2 runs (12 atoms, spin-polarised): 48 s (75 k-points) and 81 s (320 k-points, light settings) on 4 vCPUs (AMD EPYC).", "r²SCAN single point, 2 runs (24 atoms, 192 k-points, spin-polarised, light settings): 44 to 94 s each on 16 vCPUs (AMD EPYC).", "r²SCAN relaxation, 5 runs (spin-polarised): from 25 s (12 atoms, 288 k-points, 7 steps) to 43 s (24 atoms, 144 k-points, 7 steps) on 16 vCPUs (AMD EPYC), summing to 3.0 min.", "r²SCAN single point, 15 runs (12 atoms, 320 k-points, light settings): from 18 s to 46 s (spin-polarised) on 4 vCPUs (AMD EPYC), summing to 9.1 min.", "r²SCAN single point, 21 runs (spin-polarised): from 14 s (12 atoms, 384 k-points, light settings) to 2.0 min (24 atoms, 160 k-points, light settings) on 16 vCPUs (AMD EPYC), summing to 11 min.", "r²SCAN single point with band energies (12 atoms, 864 k-points, bands at 190 k-points, spin-polarised): 50 s on 16 vCPUs (AMD EPYC).", "Together these used 5.4 vCPU-hours."]}}